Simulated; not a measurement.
{"material": "amorphous Sc₀.₉Y₀.₁O₁.₅ on 4H-SiC", "family": "amorphous insulators on GaN and silicon carbide", "design": {"channel": "4H-SiC", "host": "Sc", "guest": "Y", "share": 0.1, "nitrogen": 0}, "what": "one periodic stack of amorphous Sc₀.₉Y₀.₁O₁.₅ and 4H-SiC(0001), with two interfaces", "formula": "Sc36Y4C120H24O72Si120", "method": "Quenched from the melt with the learned potential PET-MAD, and partly relaxed in r²SCAN with the channel's inner planes held. The barriers use this stack's line-up, HSE06 edges for the channel, and dielectric-dependent PBE0 edges for the vibrating glass. The channel is two mirrored halves, whose backs are capped with hydrogen and face each other across a gap.", "check_against_measurements": {"summary": "Barriers for holes were compared with 18 photoemission values from three groups, mostly of simple oxides on GaN. A change of insulator within one group's values was 0.63 eV off, against 1.03 eV for predicting no change, but among the metal oxides alone it was hardly better than predicting no change. Barriers for electrons failed the same check (1.6 eV off, no better than no change), and oxynitrides, the interface's own dipole and the other properties are unchecked.", "properties": {"barrier for holes": {"bar": "missed, with an error in a change of 0.63 eV, where 0.5 was allowed and predicting no change gives 1.03", "least_change_taken_as_resolved": "0.65 eV"}}, "failed": {"barrier for electrons": "an error in a change of 1.63 eV, against a bar of 0.50 and 1.60 for predicting no change"}}, "known_limit": "Against 12 measured cases on GaN and SiC, ten of this method's conduction edges were within about 0.8 eV, as often high as low. MgO's was about 3 eV too low, and that of an oxide of Al and Ti 1.5 eV too high. So a change in the barrier for electrons between insulators was no better than predicting none.", "caveats": ["By our own rule, a cell is partly crystallised if its cations' strongest Bragg peak is over half a perfect crystal's. Glassy ones have 0.15 to 0.4 of it, and some lie between.", "The hybrid's gaps of these glasses can miss those of real films by about 2 eV either way. Silica's is 9.9 eV against a measured 8.9 (Afanas'ev and Stesmans, 2000), and MgO's barriers on GaN are 2.3 eV for holes and 0.1 for electrons, against a measured 1.2 and 2.8 (Supardan and colleagues, 2019)."], "quench_ps": 13.8, "partly_crystallised": false, "strongest_bragg_peak_of_the_cations": 0.301, "barriers_ev": {"electrons": 0.187, "holes": 2.634}, "r2scan_gap_at_one_k_point_ev": 1.879, "largest_force_left_ev_angstrom": 0.136, "structure_from_learned_potential": {"lattice_angstrom": [[9.228, 5.328, 0.0], [-9.228, 5.328, 0.0], [0.0, 0.0, 43.863]], "sites_fractional": [["Si", 0.9996, 0.4976, 0.6255], ["Si", 0.1679, 0.8327, 0.6246], ["Si", 0.0028, 0.0036, 0.6241], ["Si", 0.1678, 0.3366, 0.6237], ["Si", 0.3393, 0.671, 0.6244], ["Si", 0.3339, 0.1631, 0.6254], ["Si", 0.4991, 0.4965, 0.6253], ["Si", 0.6722, 0.8344, 0.6237], ["Si", 0.5007, 0.9987, 0.6254], ["Si", 0.6666, 0.3319, 0.627], ["Si", 0.8376, 0.6702, 0.626], ["Si", 0.8333, 0.1661, 0.6251], ["C", 0.1679, 0.6653, 0.6111], ["C", 0.3344, 0.9982, 0.6105], ["C", 0.1699, 0.1689, 0.6107], ["C", 0.336, 0.5024, 0.6102], ["C", 0.5048, 0.8356, 0.6101], ["C", 0.5008, 0.331, 0.6112], ["C", 0.6682, 0.6646, 0.6113], ["C", 0.8361, 0.0017, 0.6098], ["C", 0.6663, 0.1667, 0.6112], ["C", 0.8332, 0.5003, 0.6119], ["C", 0.0021, 0.8353, 0.6105], ["C", 0.9995, 0.3331, 0.6103], ["Si", 0.1667, 0.6661, 0.5677], ["Si", 0.3336, 0.9998, 0.5675], ["Si", 0.1674, 0.167, 0.5675], ["Si", 0.3339, 0.5006, 0.5673], ["Si", 0.5008, 0.8339, 0.5673], ["Si", 0.5003, 0.3328, 0.5679], ["Si", 0.6669, 0.6659, 0.5678], ["Si", 0.8338, 0.0005, 0.5671], ["Si", 0.6663, 0.1669, 0.5679], ["Si", 0.8328, 0.4999, 0.5681], ["Si", 0.0002, 0.8335, 0.5675], ["Si", 0.9996, 0.3334, 0.5674], ["C", 0.1667, 0.5, 0.5531], ["C", 0.3333, 0.8333, 0.5531], ["C", 0.1667, 1.0, 0.5531], ["C", 0.3333, 0.3333, 0.5531], ["C", 0.5, 0.6667, 0.5531], ["C", 0.5, 0.1667, 0.5531], ["C", 0.6667, 0.5, 0.5531], ["C", 0.8333, 0.8333, 0.5531], ["C", 0.6667, 1.0, 0.5531], ["C", 0.8333, 0.3333, 0.5531], ["C", 0.0, 0.6667, 0.5531], ["C", 0.0, 0.1667, 0.5531], ["Si", 0.1667, 0.5, 0.51], ["Si", 0.3333, 0.8333, 0.51], ["Si", 0.1667, 1.0, 0.51], ["Si", 0.3333, 0.3333, 0.51], ["Si", 0.5, 0.6667, 0.51], ["Si", 0.5, 0.1667, 0.51], ["Si", 0.6667, 0.5, 0.51], ["Si", 0.8333, 0.8333, 0.51], ["Si", 0.6667, 1.0, 0.51], ["Si", 0.8333, 0.3333, 0.51], ["Si", 0.0, 0.6667, 0.51], ["Si", 0.0, 0.1667, 0.51], ["C", 0.1667, 0.6667, 0.4956], ["C", 0.3333, 0.0, 0.4956], ["C", 0.1667, 0.1667, 0.4956], ["C", 0.3333, 0.5, 0.4956], ["C", 0.5, 0.8333, 0.4956], ["C", 0.5, 0.3333, 0.4956], ["C", 0.6667, 0.6667, 0.4956], ["C", 0.8333, 0.0, 0.4956], ["C", 0.6667, 0.1667, 0.4956], ["C", 0.8333, 0.5, 0.4956], ["C", 0.0, 0.8333, 0.4956], ["C", 0.0, 0.3333, 0.4956], ["Si", 0.1667, 0.6667, 0.4525], ["Si", 0.3333, 0.0, 0.4525], ["Si", 0.1667, 0.1667, 0.4525], ["Si", 0.3333, 0.5, 0.4525], ["Si", 0.5, 0.8333, 0.4525], ["Si", 0.5, 0.3333, 0.4525], ["Si", 0.6667, 0.6667, 0.4525], ["Si", 0.8333, 0.0, 0.4525], ["Si", 0.6667, 0.1667, 0.4525], ["Si", 0.8333, 0.5, 0.4525], ["Si", 0.0, 0.8333, 0.4525], ["Si", 0.0, 0.3333, 0.4525], ["C", 1.0, 0.5, 0.4383], ["C", 0.1667, 0.8333, 0.4383], ["C", 0.0, 0.0, 0.4383], ["C", 0.1667, 0.3333, 0.4383], ["C", 0.3333, 0.6667, 0.4383], ["C", 0.3333, 0.1667, 0.4383], ["C", 0.5, 0.5, 0.4383], ["C", 0.6667, 0.8333, 0.4383], ["C", 0.5, 1.0, 0.4383], ["C", 0.6667, 0.3333, 0.4383], ["C", 0.8333, 0.6667, 0.4383], ["C", 0.8333, 0.1667, 0.4383], ["Si", 1.0, 0.5, 0.3952], ["Si", 0.1667, 0.8333, 0.3952], ["Si", 0.0, 0.0, 0.3952], ["Si", 0.1667, 0.3333, 0.3952], ["Si", 0.3333, 0.6667, 0.3952], ["Si", 0.3333, 0.1667, 0.3952], ["Si", 0.5, 0.5, 0.3952], ["Si", 0.6667, 0.8333, 0.3952], ["Si", 0.5, 1.0, 0.3952], ["Si", 0.6667, 0.3333, 0.3952], ["Si", 0.8333, 0.6667, 0.3952], ["Si", 0.8333, 0.1667, 0.3952], ["C", 0.1667, 0.6667, 0.3808], ["C", 0.3333, 0.0, 0.3808], ["C", 0.1667, 0.1667, 0.3808], ["C", 0.3333, 0.5, 0.3808], ["C", 0.5, 0.8333, 0.3808], ["C", 0.5, 0.3333, 0.3808], ["C", 0.6667, 0.6667, 0.3808], ["C", 0.8333, 0.0, 0.3808], ["C", 0.6667, 0.1667, 0.3808], ["C", 0.8333, 0.5, 0.3808], ["C", 0.0, 0.8333, 0.3808], ["C", 0.0, 0.3333, 0.3808], ["H", 0.1667, 0.6667, 0.3564], ["H", 0.3333, 0.0, 0.3564], ["H", 0.1667, 0.1667, 0.3564], ["H", 0.3333, 0.5, 0.3564], ["H", 0.5, 0.8333, 0.3564], ["H", 0.5, 0.3333, 0.3564], ["H", 0.6667, 0.6667, 0.3564], ["H", 0.8333, 0.0, 0.3564], ["H", 0.6667, 0.1667, 0.3564], ["H", 0.8333, 0.5, 0.3564], ["H", 0.0, 0.8333, 0.3564], ["H", 0.0, 0.3333, 0.3564], ["Si", 0.0, 0.503, 0.9985], ["Si", 0.1671, 0.8365, 0.9989], ["Si", 0.9984, 0.0021, 0.9993], ["Si", 0.1646, 0.3364, 0.9989], ["Si", 0.3323, 0.6674, 0.9986], ["Si", 0.3362, 0.1697, 0.9996], ["Si", 0.4994, 0.5005, 0.0009], ["Si", 0.6679, 0.8333, 0.9979], ["Si", 0.5007, 0.0037, 0.9992], ["Si", 0.6687, 0.3377, 0.0003], ["Si", 0.833, 0.6697, 0.9983], ["Si", 0.8304, 0.1681, 0.9996], ["C", 0.1666, 0.6695, 0.0134], ["C", 0.333, 0.0012, 0.014], ["C", 0.1669, 0.1692, 0.0129], ["C", 0.3308, 0.5012, 0.014], ["C", 0.5005, 0.8349, 0.0125], ["C", 0.5002, 0.3339, 0.0149], ["C", 0.6679, 0.6685, 0.014], ["C", 0.8327, 0.0011, 0.0138], ["C", 0.6654, 0.1684, 0.0144], ["C", 0.8354, 0.5047, 0.0135], ["C", 0.0003, 0.8361, 0.0132], ["C", 0.9987, 0.3359, 0.0138], ["Si", 0.1666, 0.6671, 0.0568], ["Si", 0.3333, 0.0, 0.0571], ["Si", 0.1666, 0.1672, 0.0568], ["Si", 0.3324, 0.5002, 0.0571], ["Si", 0.5002, 0.8335, 0.0565], ["Si", 0.5, 0.3331, 0.0575], ["Si", 0.6674, 0.6673, 0.057], ["Si", 0.8331, 0.9999, 0.0569], ["Si", 0.6663, 0.1667, 0.0573], ["Si", 0.8339, 0.5011, 0.0569], ["Si", 0.9999, 0.8337, 0.0568], ["Si", 0.9999, 0.3341, 0.0569], ["C", 0.1667, 0.5, 0.0716], ["C", 0.3333, 0.8333, 0.0716], ["C", 0.1667, 1.0, 0.0716], ["C", 0.3333, 0.3333, 0.0716], ["C", 0.5, 0.6667, 0.0716], ["C", 0.5, 0.1667, 0.0716], ["C", 0.6667, 0.5, 0.0716], ["C", 0.8333, 0.8333, 0.0716], ["C", 0.6667, 1.0, 0.0716], ["C", 0.8333, 0.3333, 0.0716], ["C", 0.0, 0.6667, 0.0716], ["C", 0.0, 0.1667, 0.0716], ["Si", 0.1667, 0.5, 0.1148], ["Si", 0.3333, 0.8333, 0.1148], ["Si", 0.1667, 1.0, 0.1148], ["Si", 0.3333, 0.3333, 0.1148], ["Si", 0.5, 0.6667, 0.1148], ["Si", 0.5, 0.1667, 0.1148], ["Si", 0.6667, 0.5, 0.1148], ["Si", 0.8333, 0.8333, 0.1148], ["Si", 0.6667, 1.0, 0.1148], ["Si", 0.8333, 0.3333, 0.1148], ["Si", 0.0, 0.6667, 0.1148], ["Si", 0.0, 0.1667, 0.1148], ["C", 0.1667, 0.6667, 0.1292], ["C", 0.3333, 0.0, 0.1292], ["C", 0.1667, 0.1667, 0.1292], ["C", 0.3333, 0.5, 0.1292], ["C", 0.5, 0.8333, 0.1292], ["C", 0.5, 0.3333, 0.1292], ["C", 0.6667, 0.6667, 0.1292], ["C", 0.8333, 0.0, 0.1292], ["C", 0.6667, 0.1667, 0.1292], ["C", 0.8333, 0.5, 0.1292], ["C", 0.0, 0.8333, 0.1292], ["C", 0.0, 0.3333, 0.1292], ["Si", 0.1667, 0.6667, 0.1722], ["Si", 0.3333, 0.0, 0.1722], ["Si", 0.1667, 0.1667, 0.1722], ["Si", 0.3333, 0.5, 0.1722], ["Si", 0.5, 0.8333, 0.1722], ["Si", 0.5, 0.3333, 0.1722], ["Si", 0.6667, 0.6667, 0.1722], ["Si", 0.8333, 0.0, 0.1722], ["Si", 0.6667, 0.1667, 0.1722], ["Si", 0.8333, 0.5, 0.1722], ["Si", 0.0, 0.8333, 0.1722], ["Si", 0.0, 0.3333, 0.1722], ["C", 1.0, 0.5, 0.1864], ["C", 0.1667, 0.8333, 0.1864], ["C", 0.0, 0.0, 0.1864], ["C", 0.1667, 0.3333, 0.1864], ["C", 0.3333, 0.6667, 0.1864], ["C", 0.3333, 0.1667, 0.1864], ["C", 0.5, 0.5, 0.1864], ["C", 0.6667, 0.8333, 0.1864], ["C", 0.5, 1.0, 0.1864], ["C", 0.6667, 0.3333, 0.1864], ["C", 0.8333, 0.6667, 0.1864], ["C", 0.8333, 0.1667, 0.1864], ["Si", 1.0, 0.5, 0.2296], ["Si", 0.1667, 0.8333, 0.2296], ["Si", 0.0, 0.0, 0.2296], ["Si", 0.1667, 0.3333, 0.2296], ["Si", 0.3333, 0.6667, 0.2296], ["Si", 0.3333, 0.1667, 0.2296], ["Si", 0.5, 0.5, 0.2296], ["Si", 0.6667, 0.8333, 0.2296], ["Si", 0.5, 1.0, 0.2296], ["Si", 0.6667, 0.3333, 0.2296], ["Si", 0.8333, 0.6667, 0.2296], ["Si", 0.8333, 0.1667, 0.2296], ["C", 0.1667, 0.6667, 0.244], ["C", 0.3333, 0.0, 0.244], ["C", 0.1667, 0.1667, 0.244], ["C", 0.3333, 0.5, 0.244], ["C", 0.5, 0.8333, 0.244], ["C", 0.5, 0.3333, 0.244], ["C", 0.6667, 0.6667, 0.244], ["C", 0.8333, 0.0, 0.244], ["C", 0.6667, 0.1667, 0.244], ["C", 0.8333, 0.5, 0.244], ["C", 0.0, 0.8333, 0.244], ["C", 0.0, 0.3333, 0.244], ["H", 0.1667, 0.6667, 0.2684], ["H", 0.3333, 0.0, 0.2684], ["H", 0.1667, 0.1667, 0.2684], ["H", 0.3333, 0.5, 0.2684], ["H", 0.5, 0.8333, 0.2684], ["H", 0.5, 0.3333, 0.2684], ["H", 0.6667, 0.6667, 0.2684], ["H", 0.8333, 0.0, 0.2684], ["H", 0.6667, 0.1667, 0.2684], ["H", 0.8333, 0.5, 0.2684], ["H", 0.0, 0.8333, 0.2684], ["H", 0.0, 0.3333, 0.2684], ["O", 0.3228, 0.6659, 0.9607], ["O", 0.8156, 0.173, 0.848], ["Sc", 0.0526, 0.6628, 0.812], ["Sc", 0.0056, 0.6586, 0.6886], ["O", 0.145, 0.3151, 0.7738], ["O", 0.6413, 0.3879, 0.848], ["Sc", 0.2864, 0.7424, 0.7506], ["Y", 0.3681, 0.4317, 0.7536], ["Sc", 0.0235, 0.1573, 0.8719], ["Sc", 0.8111, 0.2874, 0.6937], ["Sc", 0.9863, 0.6567, 0.9314], ["O", 0.4721, 0.8323, 0.9027], ["Sc", 0.5287, 0.2279, 0.756], ["O", 0.6625, 0.327, 0.6651], ["O", 0.3437, 0.5821, 0.8243], ["O", 0.6787, 0.8292, 0.9609], ["O", 0.6709, 0.34, 0.9634], ["O", 0.3336, 0.0786, 0.8381], ["O", 0.0091, 0.5151, 0.9608], ["O", 0.6882, 0.6792, 0.8995], ["O", 0.2305, 0.862, 0.781], ["Sc", 0.1631, 0.4978, 0.9315], ["O", 0.6873, 0.6757, 0.8306], ["O", 0.3858, 0.1349, 0.722], ["Sc", 0.1017, 0.1852, 0.6933], ["Sc", 0.777, 0.2616, 0.8097], ["Sc", 0.8555, 0.3498, 0.8782], ["O", 0.863, 0.5232, 0.8964], ["O", 0.1618, 0.2808, 0.8381], ["O", 0.9788, 0.2429, 0.7179], ["O", 0.509, 0.6555, 0.7147], ["O", 0.3332, 0.1496, 0.6629], ["O", 0.4933, 0.4952, 0.9648], ["Sc", 0.6674, 0.7492, 0.7463], ["Sc", 0.5424, 0.7369, 0.8106], ["Sc", 0.3287, 0.9697, 0.6937], ["O", 0.4851, 0.4799, 0.6625], ["O", 0.772, 0.9036, 0.7819], ["O", 0.9267, 0.7121, 0.7816], ["Sc", 0.5414, 0.8446, 0.6904], ["Y", 0.3223, 0.6848, 0.8698], ["Sc", 0.9753, 0.1692, 0.9364], ["O", 0.3014, 0.5127, 0.8994], ["O", 0.36, 0.6827, 0.6619], ["O", 0.0644, 0.0163, 0.7847], ["O", 0.8468, 0.0091, 0.9029], ["O", 0.6881, 0.8389, 0.661], ["O", 0.8576, 0.6926, 0.6639], ["Sc", 0.3887, 0.9389, 0.8137], ["Y", 0.659, 0.9944, 0.8803], ["O", 0.4083, 0.2942, 0.7885], ["O", 0.9521, 0.7281, 0.8435], ["Sc", 0.214, 0.1536, 0.815], ["O", 0.5872, 0.4171, 0.7318], ["O", 0.0115, 0.8402, 0.9078], ["O", 0.6399, 0.184, 0.8939], ["O", 0.0024, 0.0122, 0.6618], ["Y", 0.4831, 0.5119, 0.9192], ["Sc", 0.0714, 0.8767, 0.7528], ["O", 0.9136, 0.4859, 0.7223], ["Sc", 0.9599, 0.1005, 0.7596], ["O", 0.5176, 0.8755, 0.8393], ["O", 0.0242, 0.0102, 0.7234], ["O", 0.1691, 0.3463, 0.6608], ["Sc", 0.8917, 0.8444, 0.8138], ["Sc", 0.7709, 0.6046, 0.869], ["Sc", 0.5944, 0.4612, 0.8094], ["O", 0.0386, 0.0001, 0.8454], ["O", 0.2339, 0.5438, 0.7277], ["O", 0.8335, 0.7255, 0.726], ["Sc", 0.1352, 0.8948, 0.8682], ["Sc", 0.332, 0.5154, 0.688], ["O", 0.8309, 0.1681, 0.6619], ["O", 0.219, 0.7852, 0.8416], ["O", 0.4939, 0.0102, 0.9612], ["O", 0.171, 0.6764, 0.9091], ["Sc", 0.8158, 0.8299, 0.9308], ["O", 0.4394, 0.8982, 0.7217], ["O", 0.3419, 0.1636, 0.9619], ["O", 0.4839, 0.3186, 0.9061], ["O", 0.151, 0.3366, 0.961], ["O", 0.3204, 0.0091, 0.9029], ["O", 0.1655, 0.8265, 0.6621], ["O", 0.6676, 0.188, 0.7282], ["O", 0.717, 0.4022, 0.7849], ["Sc", 0.1779, 0.0286, 0.9324], ["O", 0.9944, 0.3181, 0.9022], ["O", 0.477, 0.813, 0.7748], ["O", 0.9688, 0.4496, 0.8312], ["O", 0.7237, 0.9321, 0.7207], ["Sc", 0.5312, 0.1996, 0.9372], ["O", 0.1367, 0.1555, 0.9064], ["Sc", 0.6368, 0.018, 0.7545], ["Sc", 0.793, 0.5392, 0.7486], ["Sc", 0.0403, 0.4118, 0.7468], ["O", 0.3027, 0.3297, 0.7095], ["O", 0.8572, 0.2088, 0.7752], ["Sc", 0.8513, 0.864, 0.6908], ["O", 0.5654, 0.1044, 0.7895], ["O", 0.9982, 0.0056, 0.9607], ["O", 0.169, 0.8418, 0.9606], ["O", 0.8458, 0.6832, 0.9605], ["O", 0.5643, 0.5932, 0.7778], ["O", 0.1518, 0.7969, 0.7209], ["O", 0.4909, 0.9833, 0.663], ["Sc", 0.4809, 0.2049, 0.8726], ["Sc", 0.346, 0.8415, 0.9342], ["O", 0.1202, 0.5664, 0.7801], ["Sc", 0.145, 0.4279, 0.8135], ["Sc", 0.4811, 0.3165, 0.6916], ["O", 0.9897, 0.4946, 0.6631], ["O", 0.829, 0.1662, 0.9628]]}, "structure_after_r2scan": {"lattice_angstrom": [[9.228, 5.328, 0.0], [-9.228, 5.328, 0.0], [0.0, 0.0, 43.863]], "sites_fractional": [["Si", 0.9985, 0.4964, 0.6254], ["Si", 0.1664, 0.8313, 0.6247], ["Si", 0.0011, 0.002, 0.6241], ["Si", 0.166, 0.3352, 0.6239], ["Si", 0.3378, 0.6697, 0.6247], ["Si", 0.332, 0.1616, 0.6255], ["Si", 0.4978, 0.4956, 0.6256], ["Si", 0.6709, 0.8333, 0.624], ["Si", 0.4996, 0.9976, 0.6258], ["Si", 0.6656, 0.331, 0.6271], ["Si", 0.8362, 0.6692, 0.626], ["Si", 0.832, 0.1648, 0.6252], ["C", 0.167, 0.6644, 0.6112], ["C", 0.3332, 0.9971, 0.6108], ["C", 0.1684, 0.1677, 0.6109], ["C", 0.3346, 0.5012, 0.6106], ["C", 0.5037, 0.8345, 0.6105], ["C", 0.4996, 0.3302, 0.6116], ["C", 0.6667, 0.6636, 0.6116], ["C", 0.8346, 0.0003, 0.6101], ["C", 0.6652, 0.1657, 0.6115], ["C", 0.8322, 0.4995, 0.612], ["C", 0.0011, 0.8343, 0.6106], ["C", 0.9983, 0.3318, 0.6103], ["Si", 0.1666, 0.6659, 0.5677], ["Si", 0.3335, 0.9996, 0.5676], ["Si", 0.1671, 0.1668, 0.5675], ["Si", 0.3337, 0.5004, 0.5674], ["Si", 0.5008, 0.8338, 0.5674], ["Si", 0.5001, 0.3326, 0.568], ["Si", 0.6666, 0.6656, 0.5678], ["Si", 0.8335, 0.0003, 0.5672], ["Si", 0.6661, 0.1666, 0.568], ["Si", 0.8326, 0.4997, 0.5681], ["Si", 0.0, 0.8334, 0.5675], ["Si", 0.9994, 0.3331, 0.5674], ["C", 0.1667, 0.5, 0.5531], ["C", 0.3333, 0.8333, 0.5531], ["C", 0.1667, 1.0, 0.5531], ["C", 0.3333, 0.3333, 0.5531], ["C", 0.5, 0.6667, 0.5531], ["C", 0.5, 0.1667, 0.5531], ["C", 0.6667, 0.5, 0.5531], ["C", 0.8333, 0.8333, 0.5531], ["C", 0.6667, 1.0, 0.5531], ["C", 0.8333, 0.3333, 0.5531], ["C", 0.0, 0.6667, 0.5531], ["C", 0.0, 0.1667, 0.5531], ["Si", 0.1667, 0.5, 0.51], ["Si", 0.3333, 0.8333, 0.51], ["Si", 0.1667, 1.0, 0.51], ["Si", 0.3333, 0.3333, 0.51], ["Si", 0.5, 0.6667, 0.51], ["Si", 0.5, 0.1667, 0.51], ["Si", 0.6667, 0.5, 0.51], ["Si", 0.8333, 0.8333, 0.51], ["Si", 0.6667, 1.0, 0.51], ["Si", 0.8333, 0.3333, 0.51], ["Si", 0.0, 0.6667, 0.51], ["Si", 0.0, 0.1667, 0.51], ["C", 0.1667, 0.6667, 0.4956], ["C", 0.3333, 0.0, 0.4956], ["C", 0.1667, 0.1667, 0.4956], ["C", 0.3333, 0.5, 0.4956], ["C", 0.5, 0.8333, 0.4956], ["C", 0.5, 0.3333, 0.4956], ["C", 0.6667, 0.6667, 0.4956], ["C", 0.8333, 0.0, 0.4956], ["C", 0.6667, 0.1667, 0.4956], ["C", 0.8333, 0.5, 0.4956], ["C", 0.0, 0.8333, 0.4956], ["C", 0.0, 0.3333, 0.4956], ["Si", 0.1667, 0.6667, 0.4525], ["Si", 0.3333, 0.0, 0.4525], ["Si", 0.1667, 0.1667, 0.4525], ["Si", 0.3333, 0.5, 0.4525], ["Si", 0.5, 0.8333, 0.4525], ["Si", 0.5, 0.3333, 0.4525], ["Si", 0.6667, 0.6667, 0.4525], ["Si", 0.8333, 0.0, 0.4525], ["Si", 0.6667, 0.1667, 0.4525], ["Si", 0.8333, 0.5, 0.4525], ["Si", 0.0, 0.8333, 0.4525], ["Si", 0.0, 0.3333, 0.4525], ["C", 1.0, 0.5, 0.4383], ["C", 0.1667, 0.8333, 0.4383], ["C", 0.0, 0.0, 0.4383], ["C", 0.1667, 0.3333, 0.4383], ["C", 0.3333, 0.6667, 0.4383], ["C", 0.3333, 0.1667, 0.4383], ["C", 0.5, 0.5, 0.4383], ["C", 0.6667, 0.8333, 0.4383], ["C", 0.5, 1.0, 0.4383], ["C", 0.6667, 0.3333, 0.4383], ["C", 0.8333, 0.6667, 0.4383], ["C", 0.8333, 0.1667, 0.4383], ["Si", 1.0, 0.5, 0.3952], ["Si", 0.1667, 0.8333, 0.3952], ["Si", 0.0, 0.0, 0.3952], ["Si", 0.1667, 0.3333, 0.3952], ["Si", 0.3333, 0.6667, 0.3952], ["Si", 0.3333, 0.1667, 0.3952], ["Si", 0.5, 0.5, 0.3952], ["Si", 0.6667, 0.8333, 0.3952], ["Si", 0.5, 1.0, 0.3952], ["Si", 0.6667, 0.3333, 0.3952], ["Si", 0.8333, 0.6667, 0.3952], ["Si", 0.8333, 0.1667, 0.3952], ["C", 0.1667, 0.6667, 0.3808], ["C", 0.3333, 0.0, 0.3808], ["C", 0.1667, 0.1667, 0.3808], ["C", 0.3333, 0.5, 0.3808], ["C", 0.5, 0.8333, 0.3808], ["C", 0.5, 0.3333, 0.3808], ["C", 0.6667, 0.6667, 0.3808], ["C", 0.8333, 0.0, 0.3808], ["C", 0.6667, 0.1667, 0.3808], ["C", 0.8333, 0.5, 0.3808], ["C", 0.0, 0.8333, 0.3808], ["C", 0.0, 0.3333, 0.3808], ["H", 0.1667, 0.6667, 0.3564], ["H", 0.3333, 0.0, 0.3564], ["H", 0.1667, 0.1667, 0.3564], ["H", 0.3333, 0.5, 0.3564], ["H", 0.5, 0.8333, 0.3564], ["H", 0.5, 0.3333, 0.3564], ["H", 0.6667, 0.6667, 0.3564], ["H", 0.8333, 0.0, 0.3564], ["H", 0.6667, 0.1667, 0.3564], ["H", 0.8333, 0.5, 0.3564], ["H", 0.0, 0.8333, 0.3564], ["H", 0.0, 0.3333, 0.3564], ["Si", 0.999, 0.5007, 0.9991], ["Si", 0.166, 0.8341, 0.9994], ["Si", 0.9977, 1.0, 0.9998], ["Si", 0.164, 0.3343, 0.9993], ["Si", 0.3313, 0.6654, 0.9991], ["Si", 0.3352, 0.1675, 0.9999], ["Si", 0.4986, 0.4989, 0.0009], ["Si", 0.6674, 0.8319, 0.9984], ["Si", 0.4997, 0.0014, 0.9996], ["Si", 0.6674, 0.3357, 0.0005], ["Si", 0.8322, 0.6676, 0.9989], ["Si", 0.8299, 0.1662, 0.0], ["C", 0.166, 0.6676, 0.0137], ["C", 0.3323, 0.9994, 0.0141], ["C", 0.1664, 0.1675, 0.013], ["C", 0.3306, 0.4997, 0.014], ["C", 0.4998, 0.8332, 0.0126], ["C", 0.4994, 0.3326, 0.0148], ["C", 0.6668, 0.6666, 0.0141], ["C", 0.8322, 0.9997, 0.014], ["C", 0.6648, 0.1667, 0.0143], ["C", 0.8343, 0.5025, 0.0137], ["C", 0.9996, 0.8343, 0.0135], ["C", 0.9981, 0.3341, 0.0139], ["Si", 0.1665, 0.6668, 0.057], ["Si", 0.3331, 0.9997, 0.0572], ["Si", 0.1666, 0.1669, 0.0569], ["Si", 0.3323, 0.4999, 0.0571], ["Si", 0.5, 0.8332, 0.0566], ["Si", 0.4998, 0.3328, 0.0575], ["Si", 0.6671, 0.6668, 0.057], ["Si", 0.833, 0.9996, 0.057], ["Si", 0.6661, 0.1664, 0.0573], ["Si", 0.8336, 0.5006, 0.057], ["Si", 0.9998, 0.8334, 0.057], ["Si", 0.9997, 0.3337, 0.057], ["C", 0.1667, 0.5, 0.0716], ["C", 0.3333, 0.8333, 0.0716], ["C", 0.1667, 1.0, 0.0716], ["C", 0.3333, 0.3333, 0.0716], ["C", 0.5, 0.6667, 0.0716], ["C", 0.5, 0.1667, 0.0716], ["C", 0.6667, 0.5, 0.0716], ["C", 0.8333, 0.8333, 0.0716], ["C", 0.6667, 1.0, 0.0716], ["C", 0.8333, 0.3333, 0.0716], ["C", 0.0, 0.6667, 0.0716], ["C", 0.0, 0.1667, 0.0716], ["Si", 0.1667, 0.5, 0.1148], ["Si", 0.3333, 0.8333, 0.1148], ["Si", 0.1667, 1.0, 0.1148], ["Si", 0.3333, 0.3333, 0.1148], ["Si", 0.5, 0.6667, 0.1148], ["Si", 0.5, 0.1667, 0.1148], ["Si", 0.6667, 0.5, 0.1148], ["Si", 0.8333, 0.8333, 0.1148], ["Si", 0.6667, 1.0, 0.1148], ["Si", 0.8333, 0.3333, 0.1148], ["Si", 0.0, 0.6667, 0.1148], ["Si", 0.0, 0.1667, 0.1148], ["C", 0.1667, 0.6667, 0.1292], ["C", 0.3333, 0.0, 0.1292], ["C", 0.1667, 0.1667, 0.1292], ["C", 0.3333, 0.5, 0.1292], ["C", 0.5, 0.8333, 0.1292], ["C", 0.5, 0.3333, 0.1292], ["C", 0.6667, 0.6667, 0.1292], ["C", 0.8333, 0.0, 0.1292], ["C", 0.6667, 0.1667, 0.1292], ["C", 0.8333, 0.5, 0.1292], ["C", 0.0, 0.8333, 0.1292], ["C", 0.0, 0.3333, 0.1292], ["Si", 0.1667, 0.6667, 0.1722], ["Si", 0.3333, 0.0, 0.1722], ["Si", 0.1667, 0.1667, 0.1722], ["Si", 0.3333, 0.5, 0.1722], ["Si", 0.5, 0.8333, 0.1722], ["Si", 0.5, 0.3333, 0.1722], ["Si", 0.6667, 0.6667, 0.1722], ["Si", 0.8333, 0.0, 0.1722], ["Si", 0.6667, 0.1667, 0.1722], ["Si", 0.8333, 0.5, 0.1722], ["Si", 0.0, 0.8333, 0.1722], ["Si", 0.0, 0.3333, 0.1722], ["C", 1.0, 0.5, 0.1864], ["C", 0.1667, 0.8333, 0.1864], ["C", 0.0, 0.0, 0.1864], ["C", 0.1667, 0.3333, 0.1864], ["C", 0.3333, 0.6667, 0.1864], ["C", 0.3333, 0.1667, 0.1864], ["C", 0.5, 0.5, 0.1864], ["C", 0.6667, 0.8333, 0.1864], ["C", 0.5, 1.0, 0.1864], ["C", 0.6667, 0.3333, 0.1864], ["C", 0.8333, 0.6667, 0.1864], ["C", 0.8333, 0.1667, 0.1864], ["Si", 1.0, 0.5, 0.2296], ["Si", 0.1667, 0.8333, 0.2296], ["Si", 0.0, 0.0, 0.2296], ["Si", 0.1667, 0.3333, 0.2296], ["Si", 0.3333, 0.6667, 0.2296], ["Si", 0.3333, 0.1667, 0.2296], ["Si", 0.5, 0.5, 0.2296], ["Si", 0.6667, 0.8333, 0.2296], ["Si", 0.5, 1.0, 0.2296], ["Si", 0.6667, 0.3333, 0.2296], ["Si", 0.8333, 0.6667, 0.2296], ["Si", 0.8333, 0.1667, 0.2296], ["C", 0.1667, 0.6667, 0.244], ["C", 0.3333, 0.0, 0.244], ["C", 0.1667, 0.1667, 0.244], ["C", 0.3333, 0.5, 0.244], ["C", 0.5, 0.8333, 0.244], ["C", 0.5, 0.3333, 0.244], ["C", 0.6667, 0.6667, 0.244], ["C", 0.8333, 0.0, 0.244], ["C", 0.6667, 0.1667, 0.244], ["C", 0.8333, 0.5, 0.244], ["C", 0.0, 0.8333, 0.244], ["C", 0.0, 0.3333, 0.244], ["H", 0.1667, 0.6667, 0.2684], ["H", 0.3333, 0.0, 0.2684], ["H", 0.1667, 0.1667, 0.2684], ["H", 0.3333, 0.5, 0.2684], ["H", 0.5, 0.8333, 0.2684], ["H", 0.5, 0.3333, 0.2684], ["H", 0.6667, 0.6667, 0.2684], ["H", 0.8333, 0.0, 0.2684], ["H", 0.6667, 0.1667, 0.2684], ["H", 0.8333, 0.5, 0.2684], ["H", 0.0, 0.8333, 0.2684], ["H", 0.0, 0.3333, 0.2684], ["O", 0.3196, 0.6617, 0.9612], ["O", 0.8026, 0.1656, 0.8481], ["Sc", 0.0442, 0.6534, 0.8124], ["Sc", 0.0028, 0.6545, 0.6881], ["O", 0.1364, 0.3084, 0.7734], ["O", 0.6326, 0.3795, 0.8482], ["Sc", 0.2767, 0.7375, 0.7506], ["Y", 0.3612, 0.4262, 0.7536], ["Sc", 0.0244, 0.1511, 0.8727], ["Sc", 0.804, 0.2811, 0.6936], ["Sc", 0.9812, 0.6489, 0.9319], ["O", 0.4684, 0.8238, 0.9032], ["Sc", 0.522, 0.2231, 0.7561], ["O", 0.6601, 0.325, 0.6654], ["O", 0.3382, 0.5741, 0.8243], ["O", 0.6791, 0.8285, 0.9614], ["O", 0.6682, 0.3364, 0.9635], ["O", 0.3255, 0.0664, 0.8387], ["O", 0.0065, 0.5107, 0.9613], ["O", 0.6829, 0.6689, 0.9004], ["O", 0.2179, 0.8543, 0.7812], ["Sc", 0.16, 0.4929, 0.9323], ["O", 0.6792, 0.6673, 0.8313], ["O", 0.3802, 0.1309, 0.7221], ["Sc", 0.0979, 0.1813, 0.6929], ["Sc", 0.7674, 0.2537, 0.8098], ["Sc", 0.8514, 0.3417, 0.8785], ["O", 0.8575, 0.5148, 0.8968], ["O", 0.1573, 0.2716, 0.8378], ["O", 0.973, 0.2355, 0.7182], ["O", 0.5022, 0.6529, 0.7156], ["O", 0.3298, 0.1475, 0.6631], ["O", 0.4926, 0.4927, 0.9647], ["Sc", 0.6641, 0.7417, 0.7462], ["Sc", 0.5375, 0.7326, 0.8107], ["Sc", 0.3248, 0.9665, 0.6935], ["O", 0.4827, 0.479, 0.663], ["O", 0.7566, 0.8899, 0.7828], ["O", 0.9168, 0.703, 0.782], ["Sc", 0.5376, 0.8423, 0.6906], ["Y", 0.3176, 0.6772, 0.8704], ["Sc", 0.9731, 0.1638, 0.9369], ["O", 0.2953, 0.5043, 0.8996], ["O", 0.3572, 0.681, 0.6623], ["O", 0.0522, 0.0072, 0.7849], ["O", 0.8456, 0.0033, 0.9033], ["O", 0.6851, 0.8369, 0.6616], ["O", 0.8549, 0.6895, 0.664], ["Sc", 0.382, 0.926, 0.8129], ["Y", 0.6558, 0.9863, 0.881], ["O", 0.4008, 0.2875, 0.7888], ["O", 0.9448, 0.7192, 0.844], ["Sc", 0.207, 0.1419, 0.815], ["O", 0.5811, 0.4132, 0.7322], ["O", 0.0085, 0.8339, 0.9083], ["O", 0.6358, 0.1756, 0.8949], ["O", 0.9995, 0.0085, 0.6619], ["Y", 0.4758, 0.5003, 0.9193], ["Sc", 0.0597, 0.8677, 0.7528], ["O", 0.9085, 0.4802, 0.7221], ["Sc", 0.9519, 0.0942, 0.759], ["O", 0.5124, 0.8679, 0.8403], ["O", 0.0189, 0.0052, 0.7234], ["O", 0.166, 0.3436, 0.6612], ["Sc", 0.8829, 0.8345, 0.8143], ["Sc", 0.7626, 0.5937, 0.8694], ["Sc", 0.5862, 0.4541, 0.8097], ["O", 0.033, 0.9906, 0.8459], ["O", 0.2288, 0.5398, 0.7281], ["O", 0.8315, 0.7217, 0.7265], ["Sc", 0.1301, 0.8855, 0.8685], ["Sc", 0.3274, 0.5126, 0.688], ["O", 0.8289, 0.1646, 0.6622], ["O", 0.2123, 0.7744, 0.8417], ["O", 0.4915, 0.0056, 0.9615], ["O", 0.1672, 0.6704, 0.9095], ["Sc", 0.8119, 0.8228, 0.9314], ["O", 0.4339, 0.8936, 0.7223], ["O", 0.3402, 0.1593, 0.9621], ["O", 0.4782, 0.3087, 0.906], ["O", 0.1494, 0.3327, 0.9613], ["O", 0.3164, 0.9995, 0.9033], ["O", 0.1628, 0.8235, 0.6623], ["O", 0.6633, 0.1842, 0.729], ["O", 0.7113, 0.3974, 0.7853], ["Sc", 0.1754, 0.0212, 0.9331], ["O", 0.9917, 0.3117, 0.9024], ["O", 0.4604, 0.8134, 0.7773], ["O", 0.9649, 0.4417, 0.8319], ["O", 0.7188, 0.9273, 0.7219], ["Sc", 0.5298, 0.1941, 0.9377], ["O", 0.1367, 0.1495, 0.9068], ["Sc", 0.628, 0.0115, 0.755], ["Sc", 0.7881, 0.5318, 0.7485], ["Sc", 0.0355, 0.4066, 0.7462], ["O", 0.2981, 0.3264, 0.7096], ["O", 0.8452, 0.1955, 0.7757], ["Sc", 0.8479, 0.8598, 0.6904], ["O", 0.5567, 0.0999, 0.79], ["O", 0.9973, 0.0017, 0.9611], ["O", 0.1666, 0.8369, 0.9609], ["O", 0.8444, 0.6792, 0.961], ["O", 0.5554, 0.5879, 0.7781], ["O", 0.1457, 0.7918, 0.7211], ["O", 0.4894, 0.9824, 0.6635], ["Sc", 0.4756, 0.1929, 0.873], ["Sc", 0.343, 0.8356, 0.9347], ["O", 0.1105, 0.5579, 0.7802], ["Sc", 0.1393, 0.4197, 0.8134], ["Sc", 0.4774, 0.3143, 0.6912], ["O", 0.9888, 0.4925, 0.6631], ["O", 0.829, 0.1633, 0.9631]]}, "definitions": "The barrier for holes is the channel's valence edge less the insulator's, and that for electrons is the insulator's conduction edge less the channel's. By our own rule, the glass's valence edge passes over one filled level for every 20 anions, which in oxides usually puts it 0.2 to 0.7 eV under the highest, and with nitrogen can put it further. Its conduction edge passes over up to as many empty levels that are spread over fewer than ten atoms.", "run_times": ["r²SCAN and HSE06 on the channel's crystal (8 atoms): 8 s on 16 vCPUs (Intel Xeon).", "melt, quench and vibrations of the glass with PET-MAD, 6 runs (105 atoms): 2,386 to 2,603 s each on 4 vCPUs (AMD EPYC).", "r²SCAN relaxation of the glass in the DFT code, 6 runs (105 atoms): 114 to 541 s each on 16 vCPUs (AMD EPYC, Intel Xeon).", "levels of the glass in the DFT code, once with HSE06 and twice with dielectric-dependent PBE0, 6 runs (105 atoms): 215 to 831 s each on 16 vCPUs (AMD EPYC, Intel Xeon).", "melt and quench of the insulator on the channel with PET-MAD, 10 runs (280 atoms): 1,102 to 3,342 s each on 16 vCPUs (AMD EPYC).", "r²SCAN relaxation of the stack in the DFT code, 10 runs (376 atoms): 159 to 550 s each on 16 vCPUs (AMD EPYC, Intel Xeon)."]}